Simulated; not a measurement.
{"formula": "TlPdPaSe3", "space_group": "Cmcm", "property": "orbital make-up of the electronic states", "method": {"name": "r²SCAN+rVV10, with Löwdin's projections of the states", "program": "our DFT code", "known_error": "In our tests on 61 crystals, our DFT code and VASP agreed within 0.05 eV on a centre and 1 point on a share nine times in ten, but another choice of orbitals often changes a share by 10 to 60% of itself, and typically moves a centre by 0.1 eV, or by 0.3 for an early metal's d and 0.7 for a metal's p."}, "notes": ["Our DFT code projects the states on free atoms' orbitals, made orthogonal by Löwdin's method, and our own script averages over energy, so counts and shares are approximate.", "A shell's centre is the mean energy of the middle 80% of its filled states, over all its element's atoms, and its marks are the means around their 10% and 90% points. Its count includes its share of the bonds, so a formally empty shell has one too.", "Energies are from the valence-band top, and states are counted down to −12 eV, or −17 for Tl 6s, Tl 6p, Pa 6d and Se 4p. A shell may have gaps between its marks, so its centre is a mean and needn't be a level. Weight in a distant band can pull a mark far out, and the centre too.", "In reality the 5f states of Pa are much changed by spin–orbit coupling and by correlation, which are left out, so their figures are only a rough guide.", "The shares of the highest filled and the lowest empty state are means over any states that are degenerate with them. Those within 0.3 eV can differ, since a flatter band nearby can outweigh that state.", "The rest of the states lies in shells that aren't named, such as most elements' outer s, or in no orbital, as between the atoms. Most metals' empty p shells aren't projected on, so their neighbours' counts and shares take in part of that weight.", "The d shell of Pa is wide enough to take in part of the neighbours' states, so its weight in the filled states can be too high.", "These states are calculated without spin–orbit coupling, which would split Se 4p and Tl 6p.", "The remaining notes are on the crystal's structure and ground state.", "Few compounds of Pa have been made, so a missing competing phase is likelier than usual.", "Without spin–orbit coupling, a narrow gap in r²SCAN+rVV10 of a compound of Sb, Te, Hg or Tl can be too wide as well as too narrow.", "With spin–orbit coupling a gap in r²SCAN+rVV10 is usually too narrow, so it needn't be nearer the real one than the gap without."], "structure": {"cell": {"a": 4.073, "b": 14.17, "c": 10.499}, "sites": [["Tl", "4c", 0, 0.2428, 0.25], ["Pd", "4c", 0, 0.5442, 0.25], ["Pa", "4a", 0, 0, 0], ["Se", "4c", 0, 0.9326, 0.25], ["Se", "8f", 0, 0.3657, 0.541]], "relaxed_in": "r²SCAN+rVV10", "starting_structure": "a calculated one from the Alexandria database"}, "values": {"filled_shells": {"Tl 6s": {"electrons_per_atom": 1.9, "centre_eV": -4.89, "lower_mark_eV": -6.5, "upper_mark_eV": -2.0}, "Tl 6p": {"electrons_per_atom": 0.9, "centre_eV": null, "lower_mark_eV": null, "upper_mark_eV": -1.0}, "Pd 4d": {"electrons_per_atom": 9.2, "centre_eV": -2.41, "lower_mark_eV": -4.2, "upper_mark_eV": -0.7}, "Pa 6d": {"electrons_per_atom": 2.8, "centre_eV": null, "lower_mark_eV": null, "upper_mark_eV": -1.4}, "Pa 5f": {"electrons_per_atom": 1.7, "centre_eV": -1.55, "lower_mark_eV": -3.7, "upper_mark_eV": -0.4}, "Se 4p": {"electrons_per_atom": 4.3, "centre_eV": -3.17, "lower_mark_eV": -5.0, "upper_mark_eV": -1.0}}, "shares_within_0.3_eV_of_the_valence_band_top_percent": {"Pd 4d": 40, "Se 4p": 31, "Pa 5f": 19, "Pa 6d": 5, "Tl 6s": 3, "Tl 6p": 1, "the rest": 2}, "shares_within_0.3_eV_of_the_conduction_band_bottom_percent": {"Pa 5f": 90, "Pa 6d": 4, "Tl 6p": 2, "Pd 4d": 2, "Se 4p": 2, "the rest": 1}, "shares_of_the_highest_filled_state_percent": {"Pd 4d": 39, "Pa 5f": 31, "Se 4p": 29, "the rest": 1}, "shares_of_the_lowest_empty_state_percent": {"Pa 5f": 90, "Tl 6p": 3, "Pa 6d": 3, "Pd 4d": 1, "the rest": 2}}, "ground_state": {"method": "r²SCAN+rVV10", "program": "our DFT code", "energy_above_hull_meV_per_atom": 0, "magnetic_order": "none"}, "notes_on_the_results": {"notes": ["Part of Tl 6p lies far down, among the s bands, which pull its lower mark down to −13.1 eV, and can pull its centre too, which comes out at −4.56 eV, so neither is given as a value.", "Part of Pa 6d lies far down, among the s bands, which pull its lower mark down to −12.9 eV, and can pull its centre too, which comes out at −4.40 eV, so neither is given as a value."]}, "run_times": {"this_property": ["Our DFT code, r²SCAN+rVV10 single point with density of states (12 atoms, 192 k-points, 1,176-point k-mesh for the density of states): 60 s on 16 vCPUs (Intel Xeon)."]}}